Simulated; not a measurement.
{"material": "amorphous Si₄O₅N₂", "defect": "Al in place of Si", "method": "These results are calculated by density functional theory, in the hybrid HSE06 unless a key names another functional. The film is modelled by 6 periodic cells, with no surface, which were chosen from 32 for a low energy, a wide gap and few dangling bonds. First learned NEP potentials quenched them from the melt at about 4 K/ps and a chosen density, with springs against gas molecules, and the learned PET-MAD-S 1.6 annealed those. r²SCAN then aged each by keeping whichever of over 100 local disturbances lowered it, and r²SCAN+rVV10 relaxed it to zero stress. Plain r²SCAN then relaxed its atoms once more. Each site is a random Si atom of a cell. The film only relaxes about the defect, and isn't melted or annealed with it, so an impurity that was there during growth may be bonded otherwise. Our plane-wave PAW DFT code relaxed each charge at fixed volume and spin, first in r²SCAN (500 eV) from distorted starts and from the neighbouring charges' structures, and then in HSE06 (450 eV) from the best of those, at the k-point (¼, ¼, ¼), with Γ too for the band edges. Spin–orbit coupling and zero-point motion are left out. Charged cells have Kumagai and Oba's correction, and vertical levels that of Gake et al., both in our own code, with the film's dielectric constants from perturbation theory in r²SCAN, at Γ in one to three of its cells.", "known_error": "In our tests, mostly on vacancies, H and main-group guests in oxides and nitrides, a site's thermodynamic level in HSE06 moved by 0.05 eV in VASP at the same structures (root mean square), by 0.2 in a cell four times as large, and by 0.2 with 60% more starts, which moved a mean of six sites by 0.1. Most hardly moved, and a few by 1 eV or more. Those starts moved HSE06's vertical levels by 0.4 eV, and formation energies in both HSE06 and r²SCAN by 0.2, apart from two sites in Si₃N₄. Where we compared them, HSE06's gaps of such cells lay from about 1.5 eV under measured ones (SiO₂ and AlN) to about 1 over (Nb₂O₅), so whether a level near an edge is in a real film's gap isn't settled.", "check_against_measurements": "We found no measured level of an identified defect in an amorphous nitride. In HSE06, eleven vertical levels in amorphous oxides were 0.9 eV from measured absorption, photoemission and detrapping energies (root mean square), which misses our bar of 0.6, though an absorption also has the attraction that these leave out. The error in a change was 1.2 eV, against 2.1 for predicting none. HSE06's thermodynamic levels in two silicate glasses failed against redox potentials in melts: under 80% of pairs were in order, and changes were worse than predicting none. A melt compensates each charge and these cells don't, and the errors follow the defect's charge, by about 1 eV for each unit.", "warnings": ["Some of these results are doubtful; see the notes after them."], "definitions": "A level is the Fermi level at which two relaxed charges are equal in energy, whatever barrier lies between them. A vertical level keeps the atoms of its first charge, and has no attraction between electron and hole. Each method's edges are its own highest filled and lowest empty levels of the same cell with nothing added. They can be tail states, and they and the film's own traps can lie on the miscoordinated atoms that a fast quench leaves. U is the level at which a charge gains an electron less that at which it loses one. It is given only at sites where every carrier is on or beside the defect, and the spin on the Al changes in both steps with no bond between anions made or broken, so its mean needn't be the difference of the mean levels. A carrier counts as spread if under about half of it lies in a sphere of 15 atoms' volume. So small a cell can't hold a shallow, hydrogen-like state. A state with no unpaired electron is spin-restricted. Each method has its own state of each charge, which is the lowest that it found, except that one with a spread carrier has to be 0.7 eV lower to count, and one with a carrier trapped elsewhere 0.5 eV. Charges that weren't tried can be lower, as the film itself can trap further carriers. A bond is any contact within 0.45 Å of the covalent radii's sum that no third atom bridges at over 80°. Formation energies have the Fermi level at the method's own valence edge, and exchange atoms with fcc Al and Si. They leave out what the glass itself gained, where undoing the defect shows a gain. If the Al held all the change, its formal valence would be the charge plus 4. An atom's spin or share is that in its Voronoi cell.", "charges_tried": ["0", "−1"], "site": "4 of 6", "place_angstrom": [6.11, 3.98, 9.0], "bonds_of_the_Si_that_was_there_in_r2scan": "O at 1.62, N at 1.75, N at 1.76, N at 1.78 Å", "the_host_cells_atoms_by_number_of_bonds_in_r2scan": {"N": {"3": 20}, "O": {"2": 50}, "Si": {"4": 40}}, "structure_before_relaxing_made_from_the_r2scan_host": {"lattice_angstrom": [[11.634, 0.081, 0.13], [0.072, 10.887, 0.218], [0.131, 0.229, 11.407]], "positions_angstrom": {"N1": [5.5, 7.4, 11.11], "N2": [5.78, 10.94, 4.86], "N3": [0.69, 7.97, 0.64], "N4": [2.12, 9.98, 9.23], "N5": [9.8, 7.62, 12.07], "N6": [10.91, 5.09, 2.33], "N7": [3.94, 0.5, 9.6], "N8": [4.57, 8.75, 9.26], "N9": [9.28, 4.69, 0.34], "N10": [4.95, 4.87, 10.03], "N11": [6.13, 4.45, 7.3], "N12": [11.59, 7.49, 3.46], "N13": [0.51, 0.34, 4.69], "N14": [11.84, 6.14, 11.01], "N15": [1.89, 5.86, 1.93], "N16": [-0.2, 3.01, 0.3], "N17": [7.74, 4.02, 9.64], "N18": [2.92, 6.78, 10.64], "N19": [6.68, 0.52, 10.71], "N20": [10.61, 3.16, 5.19], "O21": [3.92, 6.02, 3.93], "O22": [7.98, 4.08, 4.97], "O23": [8.92, 4.46, 7.3], "O24": [6.73, 4.95, 0.52], "O25": [9.63, 2.28, 8.35], "O26": [8.79, 9.92, 0.2], "O27": [10.57, 6.12, 5.68], "O28": [1.85, 9.17, 4.85], "O29": [2.54, 2.8, 7.56], "O30": [9.46, 2.97, 2.76], "O31": [3.2, 11.35, 3.69], "O32": [6.92, 0.56, 2.13], "O33": [2.06, 4.56, 9.42], "O34": [8.93, 7.74, 4.4], "O35": [6.54, 7.03, 8.44], "O36": [5.43, 2.13, 3.46], "O37": [8.08, 1.61, 4.38], "O38": [3.67, 5.8, 7.96], "O39": [4.35, 5.2, 1.32], "O40": [0.36, 2.37, 2.86], "O41": [11.3, 8.68, 9.73], "O42": [5.16, 6.63, 6.15], "O43": [5.59, 2.44, 9.02], "O44": [0.9, 9.08, 7.18], "O45": [1.57, 0.88, 11.17], "O46": [10.46, 4.46, 9.43], "O47": [3.73, 4.32, 5.83], "O48": [0.88, 5.04, 4.41], "O49": [5.04, 1.81, 0.3], "O50": [1.63, 2.74, 5.1], "O51": [3.3, 9.46, 11.58], "O52": [7.85, 8.63, 2.26], "O53": [4.09, 7.69, 2.33], "O54": [0.49, 4.34, 7.08], "O55": [3.92, 1.74, 5.64], "O56": [10.64, 1.11, 10.55], "O57": [4.25, 10.2, 7.05], "O58": [8.82, 10.91, 9.17], "O59": [4.41, 8.71, 4.84], "O60": [7.68, 6.39, 6.2], "O61": [1.29, 9.88, 2.48], "O62": [11.31, 11.01, 8.44], "O63": [7.36, 8.97, 9.81], "O64": [6.49, 8.84, 6.5], "O65": [10.79, 8.93, 5.56], "O66": [0.68, 2.49, 9.22], "O67": [7.64, 2.49, 0.63], "O68": [10.43, 9.51, 2.14], "O69": [8.31, 6.04, 2.57], "O70": [6.32, 7.25, 3.83], "Si71": [7.95, 4.17, 11.35], "Si72": [6.58, 1.28, 0.72], "Si73": [6.5, 7.27, 6.83], "Si74": [11.42, 4.7, 5.72], "Si75": [4.72, 7.48, 3.86], "Si76": [5.26, 1.36, 10.18], "Si77": [3.51, 6.12, 2.35], "Si78": [9.15, 8.89, 1.35], "Si79": [1.83, 10.48, 3.87], "Si80": [2.94, 2.93, 6.01], "Si81": [4.4, 1.12, 4.25], "Si82": [6.09, 8.05, 9.62], "Si83": [3.78, 10.1, 8.61], "Si84": [0.57, 9.61, 8.66], "Si85": [5.26, 9.67, 5.84], "Si86": [7.92, 10.36, 10.37], "Si87": [3.96, 8.17, 10.79], "Si88": [9.54, 5.86, 1.53], "Si89": [7.63, 4.78, 6.4], "Si90": [11.87, 8.76, 2.27], "Si91": [5.44, 5.73, 11.47], "Si92": [0.53, 9.64, 5.71], "Si93": [7.81, 7.39, 3.3], "Si94": [10.92, 4.71, 10.96], "Si95": [0.54, 5.82, 3.02], "Si96": [-0.7, 3.27, 1.98], "Si97": [10.08, 0.9, 9.03], "Si98": [10.47, 7.53, 4.8], "Si99": [3.39, 5.48, 9.53], "Si100": [2.67, 10.72, 10.69], "Si101": [0.36, 1.9, 10.71], "Si102": [11.21, 7.77, 11.09], "Si103": [0.3, 2.05, 4.48], "Si104": [6.72, 1.08, 3.67], "Si105": [1.36, 3.61, 8.29], "Si106": [9.04, 2.97, 4.35], "Si107": [9.17, 3.78, 8.72], "Si108": [1.47, 6.44, 0.34], "Si109": [4.63, 5.24, 6.79], "Al110": [6.11, 3.98, 9.0]}}, "gap_in_hse06_ev": 5.61, "gap_in_r2scan_ev": 4.63, "levels": [{"charges": "0/−1", "above_valence_edge_in_hse06_ev": 1.02, "below_conduction_edge_in_hse06_ev": 4.58, "above_valence_edge_in_r2scan_ev": 0.53, "notes_on_hse06": ["Here the spin changes on the atoms beside the Al, and hardly on the Al itself."]}], "vertical_levels": [{"from_charge": "0", "to_charge": "−1", "above_valence_edge_in_hse06_ev": 2.25, "below_conduction_edge_in_hse06_ev": 3.36}], "states_in_hse06": [{"charge": "0", "unpaired_electrons": 1, "carriers": "on or beside the defect", "lowest_of_the_charges_tried_at_fermi_levels": "below 1.02 eV", "formation_energy_in_r2scan_ev": 1.3, "bonds_of_the_added_Al": "O at 1.70, N at 1.84, N at 1.85, N at 2.03 Å", "atoms_with_most_spin": [{"atom": "N10", "spin": 0.73, "from_the_added_atom_angstrom": 2.0, "bonds": "Si at 1.76, Si at 1.79, Al at 2.03 Å"}, {"atom": "N1", "spin": 0.17, "from_the_added_atom_angstrom": 4.1, "bonds": "Si at 1.71, Si at 1.74, Si at 1.77 Å"}], "other_minima": [{"uncorrected_energy_over_this_in_hse06_ev": 0.22, "unpaired_electrons": 1}], "unpaired_electrons_tried_in_either_method": [1], "starts": {"HSE06": 3, "r²SCAN": 8}, "largest_force_ev_per_angstrom": 0.013, "relaxed_positions_of_atoms_that_moved_over_0.15_angstrom": {"N11": [6.16, 4.45, 7.13], "N17": [7.87, 3.94, 9.65]}}, {"charge": "−1", "unpaired_electrons": 0, "lowest_of_the_charges_tried_at_fermi_levels": "above 1.02 eV", "formation_energy_in_r2scan_ev": 1.83, "correction_included_in_hse06_ev": 0.37, "bonds_of_the_added_Al": "O at 1.72, N at 1.87, N at 1.89, N at 1.92 Å", "unpaired_electrons_tried_in_either_method": [0], "starts": {"HSE06": 1, "r²SCAN": 6}, "largest_force_ev_per_angstrom": 0.037, "relaxed_positions_of_atoms_that_moved_over_0.15_angstrom": {"O43": [5.61, 2.29, 8.99]}}], "notes_on_the_results": {"warnings": ["HSE06 often shares a hole between two O in silica, as at five of our six sites of Al there, where spin resonance finds it on one."]}}